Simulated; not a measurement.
{"formula": "GaZrF5", "space_group": "C2/c", "property": "orbital make-up of the electronic states", "method": {"name": "r²SCAN, with Löwdin's projections of the states", "program": "our DFT code", "known_error": "In our tests on 61 crystals, our DFT code and VASP agreed within 0.05 eV on a centre and 1 point on a share nine times in ten, but another choice of orbitals often changes a share by 10 to 60% of itself, and typically moves a centre by 0.1 eV, or by 0.3 for an early metal's d and 0.7 for a metal's p."}, "notes": ["Our DFT code projects the states on free atoms' orbitals, made orthogonal by Löwdin's method, and our own script averages over energy, so counts and shares are approximate.", "A shell's centre is the mean energy of the middle 80% of its filled states, over all its element's atoms, and its marks are the means around their 10% and 90% points. Its count includes its share of the bonds, so a formally empty shell has one too.", "What a shell has below the lowest energy that is counted, as in the 2s bands of N, O and F, is left out, so its count can be short.", "Energies are from the valence-band top, and states are counted down to −12 eV, or −17 for Ga 4s. A shell may have gaps between its marks, so its centre is a mean and needn't be a level. Weight in a distant band can pull a mark far out, and the centre too.", "The shares of the highest filled and the lowest empty state are means over any states that are degenerate with them. Those within 0.3 eV can differ, since a flatter band nearby can outweigh that state.", "The rest of the states lies in shells that aren't named, such as most elements' outer s, or in no orbital, as between the atoms. Most metals' empty p shells aren't projected on, so their neighbours' counts and shares take in part of that weight.", "The remaining notes are on the crystal's structure and ground state.", "The gap of a halide in r²SCAN is typically 25 to 35% too narrow, by our tests."], "caution": "The crystal's structure or ground state is in some doubt; see the notes after the results.", "values": {"filled_shells": {"Ga 4s": {"electrons_per_atom": 1.8, "centre_eV": -1.27, "lower_mark_eV": -6.1, "upper_mark_eV": -0.2}, "Ga 4p": {"electrons_per_atom": 0.5, "centre_eV": -3.64, "lower_mark_eV": -6.0, "upper_mark_eV": -0.3}, "Zr 4d": {"electrons_per_atom": 1.5, "centre_eV": -5.45, "lower_mark_eV": -6.9, "upper_mark_eV": -3.8}, "F 2p": {"electrons_per_atom": 5.5, "centre_eV": -4.46, "lower_mark_eV": -6.1, "upper_mark_eV": -3.4}}, "shares_within_0.3_eV_of_the_valence_band_top_percent": {"Ga 4s": 72, "F 2p": 18, "Ga 4p": 7, "Zr 4d": 2, "the rest": 2}, "shares_within_0.3_eV_of_the_conduction_band_bottom_percent": {"Zr 4d": 86, "F 2p": 11, "Ga 4p": 1, "the rest": 2}, "shares_of_the_highest_filled_state_percent": {"Ga 4s": 73, "F 2p": 20, "Ga 4p": 6, "the rest": 1}, "shares_of_the_lowest_empty_state_percent": {"Zr 4d": 89, "F 2p": 8, "Ga 4p": 2, "the rest": 1}}, "structure": {"cell": {"a": 8.277, "b": 7.658, "c": 7.95, "beta": 101.95}, "sites": [["Ga", "4e", 0, 0.4655, 0.25], ["Zr", "4a", 0, 0, 0], ["F", "4e", 0, 0.9156, 0.25], ["F", "8f", 0.0653, 0.2366, 0.1003], ["F", "8f", 0.2352, 0.0639, 0.5316]], "relaxed_in": "r²SCAN", "starting_structure": "a calculated one from the Alexandria database"}, "ground_state": {"method": "r²SCAN", "program": "our DFT code", "energy_above_hull_meV_per_atom": 160, "magnetic_order": "none"}, "notes_on_the_results": {"notes": ["The remaining notes are on the crystal's structure and ground state.", "The crystal's relaxation moved far from the starting structure.", "Another structure of this formula, one built by analogy with a form of TlZrF₅, in space group P2_1/c, lies 70 meV per atom below the crystal."]}, "run_times": {"this_property": ["Our DFT code, r²SCAN single point with density of states (14 atoms, 100 k-points, 700-point k-mesh for the density of states): 20 s on 16 vCPUs (AMD EPYC)."]}}